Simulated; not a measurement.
{"material": "amorphous Sc₀.₆Zr₀.₄O₁.₇ on monolayer MoS₂", "family": "amorphous insulators on monolayer channels", "design": {"channel": "MoS2", "host": "Sc", "guest": "Zr", "share": 0.4, "nitrogen": 0}, "what": "one periodic stack of partly crystallised Sc₀.₆Zr₀.₄O₁.₇ and monolayer MoS₂, with two interfaces", "formula": "Mo12Sc26Zr17H8O77S24", "method": "A stack is periodic, with one perfect trigonal prismatic sheet of 12 formula units between the two faces of a film of the insulator. The film was melted and quenched alone by the learned potential PET-MAD, with every mass set to 25 u, and four hydrogens on each face, which extra anions balance (two H₂O in an oxide). Restraints kept it within 21 Å, the anions apart, and each hydrogen on an anion near its face. That potential, with D3's dispersion, laid the sheet on the film and set the stack's height. Then r²SCAN+rVV10 relaxed its atoms for up to about eight steps at Γ, and r²SCAN at one other k-point lined up the sheet and the film's middle by the potentials at their atoms. The insulator's edges are medians over 6 cells of the glass alone, which PET-MAD quenched and r²SCAN relaxed. They are from PBE0 with 1/ε∞ of exact exchange, in one snapshot of PET-MAD's zero-point and 300 K vibrations. The sheet is cut from the 2H crystal, as r²SCAN+rVV10 relaxes that. Its edges are the free sheet's in HSE06, each moved as spin–orbit coupling moves r²SCAN's. The code is our DFT code, but for the crystal, the spin–orbit shifts and the glass's ε∞, which are VASP's.", "check_against_measurements": {"summary": "This method failed its check, against 20 barriers for holes by photoemission on MoS₂ and WS₂ of one or more layers. A change of insulator was 1.31 eV off (root mean square), where 0.5 was allowed and predicting no change gives 1.28. The values were 1.0 eV off, and the worst, one each of TiO₂ and ZnO, 2.5 eV. Three changes of channel on silica were 0.95 eV off, against 0.57. Six conduction edges by internal photoemission were from 0.4 eV too low to 1.4 eV too high. These figures are from before hydrogen was tethered to the anions in the melt. The channel's gap, which the barrier for electrons subtracts, is unchecked, as are the density, the permittivity and the bonds.", "properties": {}}, "caveats": ["The barriers rest on the dipoles of the film's faces, which the potential and the assumed amount of hydrogen set, and the standard errors leave that out. The potential feels no long-range field, and nothing keeps a film unpolarised. So a stack's barriers are for the film's middle, between faces whose own can differ by 2 eV. An insulator that is grown on a sheet may meet it quite differently, and its screening of the sheet's gap isn't included.", "A stack has a gap if r²SCAN gives it over 0.3 eV at its one k-point. The others are averaged in, and the mean is unsound if they are the majority.", "By our own rule, a cell is partly crystallised if its cations' strongest Bragg peak is over half a perfect crystal's. Glassy ones have 0.15 to 0.4 of it, and some lie between.", "The hybrid's gaps of these glasses can miss those of real films by about 2 eV either way. Silica's is 9.9 eV against a measured 8.9 (Afanas'ev and Stesmans, 2000).", "The quick quench leaves defects in some films, such as molecules of water, or silicon with under four anions."], "this_stack": {"electron_barrier_ev": 2.766, "hole_barrier_ev": 0.782, "r2scan_gap_at_one_k_point_ev": 2.087}, "mean_of_all_stacks": {"electron_barrier_ev": 2.392, "hole_barrier_ev": 1.156, "percent_with_a_gap": 100.0}, "partly_crystallised": true, "strongest_bragg_peak_of_the_cations": 0.734, "closest_pair_across_without_hydrogen": {"atoms": "S–O", "angstrom": 2.91}, "hydrogens_on_no_anion": 0, "oxygens_with_two_or_more_hydrogens": 2, "quench_ps": 14.7, "structure_from_learned_potential": {"lattice_angstrom": [[11.0, 0.0, 0.0], [-5.5, 9.526, 0.0], [0.0, 0.0, 23.201]], "sites_fractional": [["Mo", 0.1556, 0.6561, 0.0674], ["S", 0.8223, 0.3221, 0.0003], ["S", 0.8207, 0.3228, 0.1348], ["Mo", 0.3223, 0.9889, 0.0666], ["S", 0.9893, 0.6555, 0.9997], ["S", 0.9881, 0.6563, 0.1336], ["Mo", 0.1571, 0.1567, 0.0672], ["S", 0.8218, 0.8229, 0.999], ["S", 0.8198, 0.8216, 0.1319], ["Mo", 0.3209, 0.4883, 0.0672], ["S", 0.991, 0.1592, 0.0016], ["S", 0.9887, 0.1555, 0.1343], ["Mo", 0.4854, 0.8198, 0.0672], ["S", 0.1545, 0.4892, 0.0007], ["S", 0.1561, 0.4907, 0.135], ["Mo", 0.4861, 0.3205, 0.0657], ["S", 0.1566, 0.9906, 0.9996], ["S", 0.1565, 0.9895, 0.1335], ["Mo", 0.6525, 0.654, 0.0657], ["S", 0.3204, 0.3223, 0.9993], ["S", 0.3226, 0.3227, 0.1341], ["Mo", 0.8222, 0.9896, 0.0663], ["S", 0.4857, 0.6545, 0.9995], ["S", 0.4881, 0.6545, 0.1341], ["Mo", 0.654, 0.1564, 0.0671], ["S", 0.3209, 0.8216, 1.0], ["S", 0.3217, 0.8233, 0.1345], ["Mo", 0.8212, 0.4886, 0.0667], ["S", 0.4881, 0.1546, 0.9992], ["S", 0.4874, 0.1564, 0.1339], ["Mo", 0.9895, 0.823, 0.0661], ["S", 0.6543, 0.4879, 0.9989], ["S", 0.6512, 0.4862, 0.1319], ["Mo", 0.989, 0.3241, 0.0682], ["S", 0.6515, 0.9875, 0.0011], ["S", 0.655, 0.9884, 0.1322], ["O", 0.0885, 0.0409, 0.5078], ["O", 0.5262, 0.9463, 0.8283], ["O", 0.9734, 0.8732, 0.2495], ["Zr", 0.264, 0.7615, 0.4467], ["O", 0.0116, 0.3547, 0.7952], ["Sc", 0.8821, 0.1377, 0.8044], ["O", 0.9371, 0.4396, 0.6919], ["Sc", 0.9646, 0.4402, 0.4283], ["Zr", 0.4503, 0.2356, 0.3097], ["O", 0.8121, 0.062, 0.8915], ["O", 0.2776, 0.3125, 0.5013], ["Sc", 0.1856, 0.8335, 0.7749], ["O", 0.6397, 0.7323, 0.2774], ["O", 0.774, 0.5496, 0.8019], ["O", 0.9021, 0.088, 0.2975], ["Zr", 0.6212, 0.9604, 0.4436], ["Zr", 0.5656, 0.814, 0.7654], ["Sc", 0.7236, 0.6982, 0.6323], ["Sc", 0.7846, 0.1993, 0.3172], ["Sc", 0.3865, 0.8963, 0.6728], ["O", 0.8996, 0.7842, 0.5774], ["O", 0.4257, 0.8358, 0.3937], ["Sc", 0.0912, 0.8253, 0.6123], ["Sc", 0.4498, 0.5727, 0.3105], ["O", 0.0428, 0.639, 0.5729], ["Zr", 0.2668, 0.1436, 0.4512], ["O", 0.7744, 0.3946, 0.3888], ["O", 0.9753, 0.3143, 0.3592], ["Sc", 0.7203, 0.3531, 0.6469], ["O", 0.7038, 0.8608, 0.3862], ["O", 0.7167, 0.8635, 0.588], ["O", 0.6157, 0.7841, 0.4892], ["O", 0.1262, 0.7685, 0.34], ["O", 0.2269, 0.4299, 0.296], ["O", 0.914, 0.1141, 0.7085], ["O", 0.7417, 0.5209, 0.6086], ["O", 0.812, 0.6803, 0.3583], ["O", 0.7768, 0.9165, 0.7956], ["O", 0.032, 0.962, 0.3594], ["O", 0.9485, 0.5034, 0.2876], ["O", 0.2151, 0.926, 0.4414], ["O", 0.8006, 0.2274, 0.6167], ["Sc", 0.8491, 0.5897, 0.5305], ["O", 0.4367, 0.8868, 0.5012], ["Sc", 0.1598, 0.6023, 0.7072], ["O", 0.4671, 0.225, 0.8157], ["O", 0.6665, 0.333, 0.7321], ["O", 0.3523, 0.7523, 0.7419], ["O", 0.5236, 0.1914, 0.6273], ["Sc", 0.7191, 0.9967, 0.6514], ["O", 0.6532, 0.28, 0.287], ["O", 0.1599, 0.7828, 0.6859], ["O", 0.8254, 0.0589, 0.4756], ["O", 0.5356, 0.9377, 0.6068], ["O", 0.7744, 0.6151, 0.2375], ["O", 0.4686, 0.4125, 0.7058], ["O", 0.7562, 0.2268, 0.8105], ["Zr", 0.1525, 0.1978, 0.5691], ["Sc", 0.024, 0.0049, 0.7094], ["O", 0.2402, 0.1633, 0.2897], ["Zr", 0.4887, 0.7516, 0.5631], ["Sc", 0.8531, 0.2232, 0.5283], ["O", 0.2548, 0.9538, 0.8528], ["O", 0.3054, 0.6221, 0.5027], ["Zr", 0.7721, 0.4887, 0.3117], ["O", 0.6464, 0.1358, 0.4956], ["O", 0.3057, 0.654, 0.6217], ["O", 0.5964, 0.0041, 0.7172], ["Sc", 0.6534, 0.6611, 0.4312], ["O", 0.4296, 0.1847, 0.5038], ["Sc", 0.2648, 0.447, 0.4447], ["Sc", 0.3556, 0.4761, 0.6475], ["Zr", 0.8639, 0.9239, 0.5233], ["Sc", 0.359, 0.19, 0.6745], ["O", 0.1813, 0.5653, 0.3993], ["Zr", 0.103, 0.2325, 0.3254], ["Zr", 0.8696, 0.4296, 0.777], ["O", 0.1978, 0.2558, 0.3998], ["O", 0.8632, 0.7775, 0.4672], ["Zr", 0.2469, 0.1318, 0.8174], ["Zr", 0.8126, 0.8749, 0.318], ["O", 0.4454, 0.2231, 0.3938], ["Sc", 0.1553, 0.9447, 0.2964], ["O", 0.1357, 0.3724, 0.602], ["Zr", 0.4746, 0.0665, 0.5552], ["O", 0.0801, 0.164, 0.8307], ["O", 0.2162, 0.1832, 0.7374], ["O", 0.0646, 0.6243, 0.7808], ["O", 0.5178, 0.6007, 0.597], ["O", 0.9389, 0.1117, 0.5809], ["O", 0.0603, 0.9179, 0.7823], ["Sc", 0.8181, 0.7535, 0.7812], ["Sc", 0.1488, 0.5688, 0.3136], ["O", 0.8702, 0.7923, 0.699], ["O", 0.5366, 0.4427, 0.3009], ["Sc", 0.9851, 0.2925, 0.6629], ["Zr", 0.5484, 0.4322, 0.7831], ["Sc", 0.6321, 0.3204, 0.4569], ["Zr", 0.4668, 0.9092, 0.3117], ["O", 0.1335, 0.0388, 0.6372], ["O", 0.3688, 0.0122, 0.2902], ["O", 0.5935, 0.6442, 0.788], ["O", 0.6365, 0.0708, 0.3694], ["O", 0.3274, 0.2982, 0.6156], ["O", 0.8253, 0.3956, 0.5039], ["O", 0.1973, 0.4381, 0.7075], ["Zr", 0.005, 0.7908, 0.4065], ["Sc", 0.5625, 0.1274, 0.7753], ["O", 0.0492, 0.3753, 0.4916], ["Sc", 0.189, 0.3513, 0.7845], ["O", 0.3569, 0.0258, 0.7307], ["O", 0.0319, 0.6468, 0.4543], ["O", 0.4515, 0.5572, 0.3969], ["O", 0.3549, 0.3705, 0.825], ["O", 0.2956, 0.9343, 0.5945], ["O", 0.6261, 0.7945, 0.6879], ["O", 0.645, 0.015, 0.2632], ["O", 0.357, 0.7088, 0.2883], ["Sc", 0.1448, 0.5372, 0.5586], ["O", 0.6629, 0.5081, 0.4761], ["H", 0.9756, 0.9178, 0.2135], ["H", 0.6598, 0.9947, 0.2242], ["H", 0.7072, 0.6513, 0.2472], ["H", 0.8655, 0.7025, 0.2339], ["H", 0.3411, 0.9686, 0.87], ["H", 0.8753, 0.1143, 0.923], ["H", 0.8038, 0.9703, 0.8923], ["H", 0.5819, 0.9774, 0.863]]}, "structure_after_r2scan": {"lattice_angstrom": [[11.0, 0.0, 0.0], [-5.5, 9.526, 0.0], [0.0, 0.0, 23.201]], "sites_fractional": [["Mo", 0.144, 0.6084, 0.0635], ["S", 0.8113, 0.2748, 0.9962], ["S", 0.8103, 0.2751, 0.1312], ["Mo", 0.3119, 0.9414, 0.063], ["S", 0.9775, 0.608, 0.9958], ["S", 0.9769, 0.6088, 0.1307], ["Mo", 0.1462, 0.1084, 0.0638], ["S", 0.8107, 0.775, 0.9948], ["S", 0.8094, 0.7754, 0.1284], ["Mo", 0.3105, 0.4409, 0.0635], ["S", 0.981, 0.1105, 0.9976], ["S", 0.9775, 0.1076, 0.1307], ["Mo", 0.4765, 0.7733, 0.0638], ["S", 0.1439, 0.4417, 0.9963], ["S", 0.1446, 0.4423, 0.1313], ["Mo", 0.4777, 0.2745, 0.0626], ["S", 0.1453, 0.9421, 0.9959], ["S", 0.1459, 0.9408, 0.1304], ["Mo", 0.6434, 0.6073, 0.0624], ["S", 0.3107, 0.2746, 0.9958], ["S", 0.3124, 0.2751, 0.1309], ["Mo", 0.8103, 0.9416, 0.0624], ["S", 0.4759, 0.6072, 0.9958], ["S", 0.4778, 0.6068, 0.131], ["Mo", 0.6443, 0.1082, 0.0635], ["S", 0.3108, 0.7741, 0.996], ["S", 0.3107, 0.7749, 0.131], ["Mo", 0.8106, 0.4414, 0.0633], ["S", 0.4782, 0.1077, 0.9955], ["S", 0.4779, 0.1085, 0.1307], ["Mo", 0.9776, 0.7751, 0.0627], ["S", 0.6445, 0.441, 0.9952], ["S", 0.643, 0.4406, 0.13], ["Mo", 0.9777, 0.2761, 0.064], ["S", 0.6409, 0.9395, 0.9964], ["S", 0.6445, 0.9407, 0.1302], ["O", 0.0939, 0.0571, 0.5108], ["O", 0.5382, 0.9617, 0.8297], ["O", 0.97, 0.8888, 0.2477], ["Zr", 0.2627, 0.7775, 0.4486], ["O", 0.0247, 0.3733, 0.7938], ["Sc", 0.8939, 0.1583, 0.8041], ["O", 0.945, 0.4538, 0.6933], ["Sc", 0.9638, 0.4554, 0.4296], ["Zr", 0.4461, 0.2519, 0.3121], ["O", 0.8126, 0.0521, 0.888], ["O", 0.2804, 0.3303, 0.5028], ["Sc", 0.1935, 0.843, 0.7781], ["O", 0.6379, 0.7546, 0.277], ["O", 0.7815, 0.5622, 0.8045], ["O", 0.8974, 0.1011, 0.2971], ["Zr", 0.6208, 0.9755, 0.4451], ["Zr", 0.5736, 0.8238, 0.7683], ["Sc", 0.7242, 0.7077, 0.6349], ["Sc", 0.7867, 0.2195, 0.3176], ["Sc", 0.391, 0.8912, 0.6747], ["O", 0.9004, 0.7958, 0.5784], ["O", 0.4239, 0.8549, 0.3956], ["Sc", 0.0864, 0.8328, 0.6187], ["Sc", 0.4472, 0.5895, 0.3116], ["O", 0.0537, 0.6636, 0.571], ["Zr", 0.2687, 0.1589, 0.453], ["O", 0.7725, 0.4096, 0.3904], ["O", 0.9711, 0.3208, 0.3642], ["Sc", 0.7245, 0.3678, 0.6484], ["O", 0.7015, 0.8767, 0.3867], ["O", 0.7194, 0.8762, 0.5895], ["O", 0.6101, 0.7981, 0.4889], ["O", 0.1152, 0.7783, 0.3374], ["O", 0.2229, 0.4458, 0.2989], ["O", 0.9172, 0.1305, 0.7102], ["O", 0.7499, 0.537, 0.6095], ["O", 0.8076, 0.6945, 0.3584], ["O", 0.7929, 0.9329, 0.7961], ["O", 0.03, 0.9772, 0.3589], ["O", 0.9403, 0.503, 0.2905], ["O", 0.212, 0.9404, 0.4401], ["O", 0.8044, 0.2418, 0.6178], ["Sc", 0.8533, 0.6076, 0.5305], ["O", 0.4298, 0.9015, 0.5045], ["Sc", 0.1628, 0.6065, 0.7141], ["O", 0.4787, 0.2387, 0.8157], ["O", 0.6752, 0.3483, 0.7337], ["O", 0.3595, 0.7574, 0.7468], ["O", 0.5315, 0.2095, 0.6277], ["Sc", 0.7242, 0.0109, 0.6522], ["O", 0.6467, 0.2941, 0.2893], ["O", 0.1639, 0.7851, 0.6894], ["O", 0.8243, 0.0708, 0.4787], ["O", 0.5395, 0.9521, 0.6077], ["O", 0.7727, 0.6259, 0.2362], ["O", 0.4999, 0.4682, 0.7066], ["O", 0.765, 0.2413, 0.812], ["Zr", 0.1582, 0.2181, 0.5703], ["Sc", 0.0221, 0.0175, 0.7157], ["O", 0.2369, 0.1778, 0.2898], ["Zr", 0.4922, 0.765, 0.5638], ["Sc", 0.8558, 0.2392, 0.5293], ["O", 0.2703, 0.9698, 0.8541], ["O", 0.3078, 0.6367, 0.5038], ["Zr", 0.7675, 0.5014, 0.3136], ["O", 0.6471, 0.1514, 0.4971], ["O", 0.3137, 0.6801, 0.6237], ["O", 0.6002, 0.0133, 0.7178], ["Sc", 0.6521, 0.6781, 0.4325], ["O", 0.4285, 0.1958, 0.5064], ["Sc", 0.2635, 0.4627, 0.4457], ["Sc", 0.3691, 0.4849, 0.65], ["Zr", 0.8724, 0.9421, 0.5266], ["Sc", 0.3334, 0.1464, 0.6653], ["O", 0.1796, 0.5823, 0.4002], ["Zr", 0.0991, 0.246, 0.3278], ["Zr", 0.8756, 0.4428, 0.7789], ["O", 0.1984, 0.2697, 0.4012], ["O", 0.864, 0.7987, 0.467], ["Zr", 0.2631, 0.1442, 0.8147], ["Zr", 0.8113, 0.8881, 0.3193], ["O", 0.447, 0.2421, 0.3963], ["Sc", 0.1524, 0.9593, 0.2962], ["O", 0.1439, 0.3907, 0.602], ["Zr", 0.48, 0.0811, 0.5576], ["O", 0.0862, 0.1727, 0.8248], ["O", 0.2305, 0.1908, 0.7345], ["O", 0.0689, 0.6353, 0.7854], ["O", 0.5205, 0.613, 0.5959], ["O", 0.9441, 0.1297, 0.5833], ["O", 0.0668, 0.9252, 0.7846], ["Sc", 0.8314, 0.7657, 0.7845], ["Sc", 0.1485, 0.589, 0.3148], ["O", 0.8766, 0.8029, 0.7008], ["O", 0.5352, 0.4601, 0.3022], ["Sc", 0.9907, 0.3061, 0.6626], ["Zr", 0.5593, 0.4505, 0.7829], ["Sc", 0.6319, 0.3364, 0.4593], ["Zr", 0.4719, 0.9304, 0.3131], ["O", 0.1175, 0.0383, 0.64], ["O", 0.3671, 0.0279, 0.2945], ["O", 0.6088, 0.6649, 0.796], ["O", 0.6394, 0.0865, 0.3702], ["O", 0.3264, 0.2983, 0.621], ["O", 0.8254, 0.4109, 0.505], ["O", 0.2054, 0.4468, 0.7064], ["Zr", 0.0029, 0.8054, 0.4065], ["Sc", 0.5706, 0.1407, 0.7747], ["O", 0.0511, 0.3932, 0.4931], ["Sc", 0.1988, 0.36, 0.7828], ["O", 0.3603, 0.0287, 0.7337], ["O", 0.028, 0.6626, 0.454], ["O", 0.4504, 0.574, 0.3976], ["O", 0.3629, 0.379, 0.8241], ["O", 0.3018, 0.9707, 0.6079], ["O", 0.6317, 0.8069, 0.6901], ["O", 0.641, 0.0436, 0.2579], ["O", 0.3576, 0.7284, 0.2908], ["Sc", 0.1527, 0.5573, 0.5612], ["O", 0.6669, 0.5271, 0.4771], ["H", 0.9738, 0.9483, 0.2164], ["H", 0.6791, 0.9961, 0.2361], ["H", 0.7046, 0.6594, 0.2452], ["H", 0.8618, 0.7162, 0.2326], ["H", 0.3602, 0.9846, 0.8673], ["H", 0.8865, 0.0706, 0.9155], ["H", 0.7953, 0.9678, 0.8649], ["H", 0.5975, 0.9962, 0.8634]]}, "definitions": "The barrier for holes is the channel's valence edge less the insulator's, and that for electrons is the insulator's conduction edge less the channel's. By our own rule, the glass's valence edge passes over one filled level for every 20 anions, which in oxides usually puts it 0.2 to 0.7 eV under the highest, and with nitrogen can put it further. Its conduction edge passes over up to as many empty levels that are spread over fewer than ten atoms.", "run_times": ["r²SCAN and HSE06 on the channel in our DFT code, 2 runs (3 to 12 atoms): 8 to 30 s each on 16 vCPUs (AMD EPYC, Intel Xeon).", "melt, quench and vibrations of the glass with PET-MAD, 6 runs (108 atoms): 1,836 to 2,384 s each on 4 vCPUs (AMD EPYC).", "r²SCAN relaxation of the glass in our DFT code, 6 runs (108 atoms): 117 to 609 s each on 16 vCPUs (AMD EPYC, Intel Xeon).", "levels of the glass in our DFT code, once with HSE06 and twice with dielectric-dependent PBE0, 6 runs (108 atoms): 247 to 283 s each on 16 vCPUs (AMD EPYC).", "melt and quench of the film with PET-MAD, 16 runs (128 atoms): 1,323 to 2,330 s each on 4 vCPUs (AMD EPYC).", "relaxation of the sheet on the film with PET-MAD and D3, 16 runs (164 atoms): 304 to 668 s each on 4 vCPUs (AMD EPYC).", "r²SCAN+rVV10 relaxation of the stack in our DFT code, 16 runs (164 atoms): 57 to 151 s each on 16 vCPUs (AMD EPYC, Intel Xeon)."]}